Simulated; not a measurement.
{"fragment": "SiHCl3", "formula": "SiHCl3", "face": "CoSi₂(111)", "about": "Part of a network of reactions for the thermal atomic layer deposition of CoSi2 on itself. The slab was cut from the crystal at rev-vdW-DF2's lattice (a = 5.349 Å), and is 10.7 Å thick, with its lowest 50% of atoms held and Si outermost. In rev-vdW-DF2 it had the lowest surface energy of 18 endings of 9 low-index faces that aren't polar, each in its smallest cell, at chemical potentials midway between those of the film's equilibria with its two neighbouring solids. In rev-vdW-DF2's tests of this slab with Cl, CO and an adatom, a finer k-mesh than the energies' moved an energy of adsorption by up to 0.02 eV (1.6%), a wider cell (where the site was the same) by 0.01 eV (1.2%), and more held layers by 0.09 eV (7.5%), where the percentages are of those energies' mean size.", "method": "Plane-wave PAW DFT. rev-vdW-DF2 made the structures and vibrations, from starts that learned potentials proposed, and r²SCAN+rVV10, optB88-vdW and RPBE are single points on those structures. optB88-vdW is close kin to rev-vdW-DF2, so their agreement shows little, and RPBE has no dispersion, so it binds large fragments too weakly. A star marks what is adsorbed. Each fragment is alone in its cell on a clean face, where a film that grows is crowded and rough. Energies are electronic, with no zero-point energy unless they say so. The slab is Co36Si72, with its lowest 54 atoms held, in a cell of 1.12 nm² by 30 Å, with a dipole correction. Its k-mesh is 2×2 shifted for structures and 3×3 shifted for energies, which are extrapolated from a Gaussian smearing of 0.2 eV. Each energy had a search for lower electronic states. rev-vdW-DF2's also tested for a magnet, and the other methods have spin only where it found one. Free molecules and solids were relaxed in rev-vdW-DF2 too, in cells and meshes of their own, and each method has one cutoff for them and the slab. Atoms count as bonded within 1.22 times the sum of their covalent radii plus 0.1 Å, and hollows of different stacking aren't told apart. Wavenumbers are with the slab held still, so by the reduced mass the stretch of a bond to one of its atoms is too low, by up to about half where that atom is much the lighter.", "search": "The learned potential PET-MAD relaxed 112 starts, which were made by bringing the free molecule down onto the face, so a form that lies behind a barrier isn't among them. It then tried 64 changes to the lowest. Another learned potential relaxed 144 more starts. DFT relaxed 5 of the proposed structures.", "known_errors": ["Against 9 binding energies of H, O and small molecules on Ru, Rh and Ir, derived from measurements, the mean absolute error was 0.33 eV (29% of the mean size) in rev-vdW-DF2, 0.49 (43%) in r²SCAN+rVV10, 0.33 (29%) in optB88-vdW and 0.29 (25%) in RPBE. In rev-vdW-DF2, all of them were too strong. RPBE's error is mostly that of NH₃ and two alkanes, which it binds too weakly or not at all. In rev-vdW-DF2, 7 differences between them of over 0.2 eV (0.61 on average) were 25% off, and 100% had the right sign. So rev-vdW-DF2 missed our pass mark (0.2 eV and 25%, with differences under 50% off and 85% right in sign). Trends between faces are barely tested. No measured case had a halogen, a precursor or a large ligand, or was on Mo or a compound.", "A random 75 early fragments were searched again, about three times as hard and from another seed. In rev-vdW-DF2 that found a state over 0.1 eV lower (3% of a mean formation energy) in 6 of them, by at most 0.8 eV. The larger ones among them had had about 50 to 65 starts on PET-MAD, where later ones have 112."], "adsorption_energy_eV": {"reaction": "SiHCl3(g) → SiHCl3*", "rev-vdW-DF2": -0.39, "r²SCAN+rVV10": -0.41, "optB88-vdW": -0.5, "RPBE": 0.22, "range": "0.72 eV, 189% of their mean size (0.11 eV without RPBE)", "signs": "differ, but only by RPBE's"}, "formation_energy_eV": {"reaction": "3 HCl(g) + SiH4(g) → SiHCl3* + 3 H2(g)", "rev-vdW-DF2": -2.81, "r²SCAN+rVV10": -2.94, "optB88-vdW": -3.0, "RPBE": -1.92, "range": "1.08 eV, 40% of their mean size (0.19 eV without RPBE)", "signs": "agree"}, "desorption": {"about": "Whole, by detailed balance with an ideal gas, assuming that every collision sticks with no barrier, on 15 sites a nm². It may react sooner. The adsorbate's atoms vibrate harmonically on a rigid slab, with imaginary modes and those under 50 cm⁻¹ raised to that, which understates the entropy of what is loosely bound.", "°C": [200, 300, 400], "rev-vdW-DF2_zero_point_change_on_adsorbing_eV": 0.02, "free_energy_of_adsorption_at_10_Pa_eV": {"rev-vdW-DF2": [0.8, 1.03, 1.26], "r²SCAN+rVV10": [0.78, 1.02, 1.25], "optB88-vdW": [0.69, 0.92, 1.15]}, "log10_rate_constant_per_s": {"rev-vdW-DF2": [12.4, 12.9, 13.2], "r²SCAN+rVV10": [12.2, 12.7, 13.1], "optB88-vdW": [11.2, 11.9, 12.4], "range": [1.2, 1.0, 0.8]}, "unbound_at_this_structure_or_too_weakly_bound_for_a_rate_in": ["RPBE"]}, "in_rev-vdW-DF2": {"bonded": "no bond to the slab", "bonds_to_the_slab_Å": "none, and the nearest contact is 3.86 Å", "own_bonds_Å": {"Cl1–Si2": 2.05, "Si2–H3": 1.48, "Si2–Cl4": 2.05, "Si2–Cl5": 2.05}, "bader_charge_e": -0.04, "bader_charges_e": {"Cl1": -0.74, "Si2": 2.8, "H3": -0.62, "Cl4": -0.74, "Cl5": -0.74}, "work_function_eV": {"clean": 5.15, "with_it": 4.81}, "largest_move_of_a_slab_atom_Å": 0.01, "wavenumbers_cm-1": "12 16 17 40 45 45 163 164 236 467 562 562 766 769 2235", "poses_and_their_eV_above_it_on_the_structures_mesh": [["no bond to the slab", 0.0], ["no bond to the slab", 0.02]], "structure_Å": "Cl1 0.00 0.00 3.28; Si2 -1.66 -0.99 3.96; H3 -1.66 -0.99 5.43; Cl4 -1.63 -2.92 3.28; Cl5 -3.34 -0.05 3.28"}, "run_times": ["a search for a fragment's poses with the learned potential PET-MAD (113 atoms): 475 s on 16 vCPUs (AMD EPYC).", "relaxations with a learned potential, and not DFT (113 atoms): 11 s on one shared H100.", "rev-vdW-DF2 relaxation of a slab, 6 runs (108 to 113 atoms): 32 to 279 s each on 16 vCPUs (AMD EPYC).", "rev-vdW-DF2 single point on a slab, with a search for lower electronic states, 3 runs (108 to 113 atoms): 27 to 549 s each on 16 vCPUs (AMD EPYC).", "r²SCAN+rVV10 single point on a slab, with a search for lower electronic states, 2 runs (108 to 113 atoms): 159 to 251 s each on 16 vCPUs (AMD EPYC).", "optB88-vdW single point on a slab, with a search for lower electronic states, 2 runs (108 to 113 atoms): 43 to 61 s each on 16 vCPUs (AMD EPYC).", "RPBE single point on a slab, with a search for lower electronic states, 2 runs (108 to 113 atoms): 38 to 51 s each on 16 vCPUs (AMD EPYC).", "rev-vdW-DF2 force constants of an adsorbate by finite differences in the DFT code (113 atoms): 563 s on 16 vCPUs (AMD EPYC)."]}